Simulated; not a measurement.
{"formula": "NiO2", "space_group": "P-3m1", "property": "electric field gradients and quadrupole couplings", "method": {"name": "r²SCAN+U+rVV10 (U = 2.4 eV on Ni)", "program": "our DFT code", "known_error": "In our tests on 74 crystals, none a known magnet or with a U, 83 quadrupole couplings lay typically 10% from the measured ones, but small ones can be far off, and in four salts with nearly degenerate d orbitals Fe's Mössbauer splittings were mostly 1.6 to 3 times too large."}, "notes": ["The gradients are for atoms at rest. Vzz is the tensor's principal value of largest size. A coupling is the size of eQVzz/h, for the isotope's tabulated quadrupole moment Q (Stone, IAEA, INDC(NDS)-0833, 2021).", "The gradient at Ni is less sure than the known error says. In our repeats of gradients over 0.3 × 10²¹ V/m² that passed our other checks, our DFT code's and VASP's sizes differed by over a quarter at 17 of 48 sites of Ni and 12 of 44 of Ir, against 4% of all others.", "The remaining notes are on the crystal's structure and ground state.", "In a compound of low-spin Fe, Co or Ni without moments, the gap in r²SCAN+U+rVV10 can be too wide as well as too narrow."], "values": {"sites": {"Ni": {"Vzz_1e21_V_per_m2": -2.05, "asymmetry": 0.0, "isotope": "61Ni", "quadrupole_coupling_size_MHz": 8.02, "highest_NQR_line_MHz": 4.01}, "O": {"Vzz_1e21_V_per_m2": -4.03, "asymmetry": 0.0, "Vzz_axis": "along c", "isotope": "17O", "quadrupole_coupling_size_MHz": 2.5, "highest_NQR_line_MHz": 0.749}}}, "structure": {"cell": {"a": 2.77, "c": 4.35}, "sites": [["Ni", "1a", 0, 0, 0], ["O", "2d", "1/3", "2/3", 0.2171]], "relaxed_in": "r²SCAN+U+rVV10 (U = 2.4 eV on Ni)", "starting_structure": "a guess, made by putting other elements into another crystal's structure, and relaxing or resizing it with learned potentials"}, "ground_state": {"method": "r²SCAN+U+rVV10", "program": "our DFT code", "energy_above_hull_meV_per_atom": 156, "magnetic_order": "none"}, "notes_on_the_results": {"notes": ["By Löwdin's projections, O's p orbital along the axis of Vzz holds 1.66 electrons, and the two across it 1.57 each on average. These counts move charge from anions to cations, so they compare only between sites with like neighbours, and to about 0.03 electron. In our tests an imbalance of under 0.2 electron followed the gradient poorly.", "The remaining notes are on the crystal's structure and ground state.", "The crystal's relaxation began in space group C2/m with 3 atoms in the primitive cell, and ended within 0.03 Å of the higher symmetry of space group P-3m1."]}, "run_times": {"this_property": ["Our DFT code, r²SCAN+U+rVV10 single point with electric field gradients (3 atoms, 1,280 k-points): 7 s on 4 vCPUs (AMD EPYC).", "Our DFT code, r²SCAN+U+rVV10 single point (3 atoms, 1,280 k-points): 11 s on 4 vCPUs (AMD EPYC).", "Together these used 72 vCPU-seconds."]}}